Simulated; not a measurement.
{"formula": "KAgTeF6", "space_group": "P3", "property": "electric field gradients and quadrupole couplings", "method": {"name": "r²SCAN", "program": "dft", "known_error": "In our tests on 74 crystals, 83 quadrupole couplings of various elements lay typically 10% from the measured ones, and within 25% four times in five, though small ones can be far off."}, "notes": ["The gradients are for atoms at rest. Vzz is the tensor's principal value of largest size. A coupling is the size of eQVzz/h, for the isotope's tabulated quadrupole moment Q (Stone, IAEA, INDC(NDS)-0833, 2021). A site's number counts its element's sites in the structure's order.", "Spin–orbit coupling is left out, which can move the gradients at and beside Te. In our tests it moved some heavy elements' by next to nothing, and Bi's in Bi₂Se₃ by over half.", "The remaining notes are on the crystal's structure and ground state.", "r²SCAN puts Cu's and Ag's filled d levels too high, so such a compound's gap is typically 1 to 2 eV too narrow, and can close.", "With spin–orbit coupling a gap in r²SCAN is usually too narrow, so it needn't be nearer the real one than the gap without."], "caution": "Some of these results are doubtful; see the notes after them.", "structure": {"cell": {"a": 6.267, "c": 4.123}, "sites": [["K", "1a", 0, 0, 0], ["Ag", "1b", "1/3", "2/3", 0.4926], ["Te", "1c", "2/3", "1/3", 0.3958], ["F", "3d", 0.3031, 0.0188, 0.5145], ["F", "3d", 0.4561, 0.3773, 0.0867]], "relaxed_in": "r²SCAN", "starting_structure": "a calculated one from the Alexandria database"}, "values": {"sites": {"K": {"Vzz_1e21_V_per_m2": -0.63, "asymmetry": 0.0, "Vzz_axis": "along c", "isotope": "39K", "quadrupole_coupling_size_MHz": 0.923, "highest_NQR_line_MHz": 0.461}, "Ag": {"Vzz_1e21_V_per_m2": 11.7, "asymmetry": 0.0}, "Te": {"Vzz_1e21_V_per_m2": -29.5, "asymmetry": 0.0}, "F1": {"Vzz_1e21_V_per_m2": 7.08, "asymmetry": 0.9}, "F2": {"Vzz_1e21_V_per_m2": 15.0, "asymmetry": 0.16}}}, "ground_state": {"method": "r²SCAN", "program": "dft", "energy_above_hull_meV_per_atom": 49, "magnetic_order": "none"}, "notes_on_the_results": {"notes": ["Where the asymmetry is near 1, Vzz's sign and axis say little."]}, "run_times": {"this_property": ["r²SCAN single point with electric field gradients (9 atoms, 252 k-points): 23 s on 4 vCPUs (Intel Xeon)."]}}